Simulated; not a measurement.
{"formula": "CaIr6In6", "space_group": "Immm", "property": "relaxed structure and formation energy", "method": {"name": "r²SCAN", "program": "dft", "known_error": "On alloys and other crystals with few anions or none in our tests, it missed measured formation enthalpies by 0.05 eV per atom and volumes by 1.5% on average. Its competing phases and elements may have used any of our builds. Put on one zero, their energies agreed within 0.13 meV per atom in nine of ten, but about one magnetic run in fifty ended in another state."}, "notes": ["A learned potential took the relaxation's first steps, and DFT finished it. No distortion of lower symmetry was looked for, except any that an order of spins or orbitals brings, so the crystal may be unstable against one.", "The values with spin–orbit coupling rest on a further run, with no atom moved. All the others leave it out.", "The hull is built from a list of measured and predicted phases of these elements, in the same method. Most of those were relaxed by a learned potential and then loosely by DFT, which in a few left the potential's cell as it was.", "In our tests the cohesive energies of 22 transition metals missed by 0.4 eV per atom on average, and a compound carries its elements' errors in proportion.", "The states at the Fermi level are averaged over about 0.1 eV.", "A label such as Ir1 counts that element's sites, in the structure's order.", "The formation energy is relative to fcc Ca, fcc Ir and tetragonal In.", "Our list of phases has no other structure of this formula, so none was compared."], "structure": {"cell": {"a": 5.591, "b": 8.945, "c": 9.646}, "sites": [["Ca", "2a", 0, 0, 0], ["Ir", "4h", 0, 0.2571, 0.5], ["Ir", "8k", 0.25, 0.25, 0.25], ["In", "4g", 0, 0.3368, 0], ["In", "4i", 0, 0, 0.3393], ["In", "4j", 0.5, 0, 0.1738]], "relaxed_in": "r²SCAN", "before_relaxation": {"source": "a calculated one from the Alexandria database", "space_group": "Immm", "cell": {"a": 5.622, "b": 9.065, "c": 9.709}, "sites": [["Ca", "2a", 0, 0, 0], ["Ir", "4h", 0, 0.2575, 0.5], ["Ir", "8k", 0.25, 0.25, 0.25], ["In", "4g", 0, 0.3366, 0], ["In", "4i", 0, 0, 0.3393], ["In", "4j", 0.5, 0, 0.174]]}}, "values": {"formation_energy_eV_per_atom": -0.255, "energy_above_hull_meV_per_atom": 65, "cohesive_energy_eV_per_atom": 4.81, "band_gap_eV": 0.0, "states_at_fermi_level_per_eV_per_atom": 0.73, "unenhanced_sommerfeld_coefficient_mJ_per_K2_per_mol_of_atoms": 1.72, "density_g_per_cm3": 12.96, "volume_Å3_per_atom": 18.55, "magnetic_order": "none", "formation_energy_with_spin_orbit_eV_per_atom": -0.259, "band_gap_with_spin_orbit_eV": 0.0, "states_at_fermi_level_with_spin_orbit_per_eV_per_atom": 0.68, "dimensions_of_bonding": 3, "is_polar": false, "nearest_neighbours_Å": {"Ir–In": 2.74, "Ca–In": 3.01}, "neighbours": {"Ca": "8 In (2 at 3.01, 4 at 3.26 and 2 at 3.27 Å) and 12 Ir (4 at 3.54 and 8 at 3.57 Å)", "Ir1": "6 In (2 at 2.74, 2 at 2.77 and 2 at 2.92 Å), 4 Ir at 2.79 Å and 2 Ca at 3.54 Å [distorted icosahedron]", "Ir2": "6 In (2 at 2.74, 2 at 2.77 and 2 at 2.89 Å), 4 Ir (2 at 2.79 and 2 at 2.80 Å) and 2 Ca at 3.57 Å [distorted icosahedron]", "In1": "6 Ir (4 at 2.89 and 2 at 2.92 Å), 7 In (1 at 2.92, 2 at 3.47 and 4 at 3.51 Å) and 1 Ca at 3.01 Å", "In2": "6 Ir at 2.77 Å, 7 In (1 at 3.10, 2 at 3.22 and 4 at 3.51 Å) and 1 Ca at 3.27 Å", "In3": "6 Ir at 2.74 Å, 5 In (2 at 3.22, 1 at 3.35 and 2 at 3.47 Å) and 2 Ca at 3.26 Å"}, "lowest_mixture_of_other_formulas": [{"formula": "IrIn2", "space_group": "Fm-3m", "share_of_atoms": 0.692, "formation_energy_eV_per_atom": -0.282, "structure_is_from": "Alexandria"}, {"formula": "CaIr2", "space_group": "P6_3/mmc", "share_of_atoms": 0.231, "formation_energy_eV_per_atom": -0.545, "structure_is_by_analogy": true}, {"formula": "Ir", "share_of_atoms": 0.077}], "energy_above_that_mixture_meV_per_atom": 65}, "notes_on_the_results": {"notes": ["No lower state came from starting with parallel or opposed spins."]}, "run_times": {"relaxation_and_ground_state": ["The learned potential PET-MAD, first guess at the structure, which DFT may not use (13 atoms): 14 s on 4 vCPUs (AMD EPYC).", "r²SCAN single point, 6 runs (13 atoms): from 24 s (45 k-points, spin-polarised) to 64 s (144 k-points, spin-polarised, light settings) on 4 vCPUs (Intel Xeon), summing to 3.9 min.", "r²SCAN single point, 5 runs: from 15 s (13 atoms, 360 k-points) to 27 s (26 atoms, 72 k-points, spin-polarised, light settings) on 16 vCPUs (Intel Xeon), summing to 1.7 min.", "r²SCAN relaxation, 2 runs (13 atoms): 13 s (192 k-points, 5 steps) and 20 s (360 k-points, 3 steps) on 16 vCPUs (Intel Xeon).", "r²SCAN single point with band energies (13 atoms, 180 k-points, bands at 182 k-points): 28 s on 16 vCPUs (Intel Xeon).", "r²SCAN single point with density of states (13 atoms, 108 k-points, 864-point k-mesh for the density of states): 12 s on 16 vCPUs (Intel Xeon).", "r²SCAN+SOC single point with density of states (13 atoms, 108 k-points, 864-point k-mesh for the density of states): 1.8 min on 16 vCPUs (Intel Xeon).", "Together these used 91 vCPU-minutes."]}}